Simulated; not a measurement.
{"formula": "YInO3", "space_group": "P6_3cm", "property": "relaxed structure and ground state", "method": {"name": "r²SCANh", "program": "dft", "in_general": "The crystal is relaxed with density functional theory in a plane-wave PAW code, using r²SCANh, a hybrid of r²SCAN with a tenth of exact exchange, with spin. DFT starts from a learned potential's guess (PET-MAD or PET-OMat) where that lies near the starting structure, and from the starting structure too where the guess goes far. A few collinear magnetic orders are tried wherever a moment survives, and the relaxation keeps the starting symmetry unless such an order lowers it. All this is at 0 K, for perfectly ordered crystals, without zero-point energy, spin–orbit coupling, a Hubbard U or long-range dispersion forces. Here r²SCAN relaxes each crystal first and searches its magnetic orders. r²SCANh then relaxes it again on a coarser k-mesh, and its energy is corrected to the usual mesh by the change that r²SCAN shows between the two. That leaves an error of about 2 meV per atom in an insulator, and up to 20 in a metal. Where both functionals give a crystal no moments and a gap of over 0.15 eV, and r²SCAN shows that the coarser mesh displaces its structure, that is corrected in the same way."}, "structure": {"cell": {"a": 6.271, "c": 12.25}, "sites": [["Y", "2a", 0, 0, 0], ["Y", "4b", "1/3", "2/3", 0.0356], ["In", "6c", 0.3334, 0, 0.2702], ["O", "2a", 0, 0, 0.3018], ["O", "4b", "1/3", "2/3", 0.2429], ["O", "6c", 0.306, 0, 0.0994], ["O", "6c", 0.362, 0, 0.4394]], "relaxed_in": "r²SCANh", "starting_structure": "a measured one from the Crystallography Open Database", "before_relaxation": {"space_group": "P6_3cm", "cell": {"a": 6.26, "c": 12.249}, "sites": [["Y", "2a", 0, 0, 0], ["Y", "4b", "1/3", "2/3", 0.0312], ["In", "6c", 0.334, 0, 0.2664], ["O", "2a", 0, 0, 0.2803], ["O", "4b", "1/3", "2/3", 0.2344], ["O", "6c", 0.309, 0, 0.0966], ["O", "6c", 0.3679, 0, 0.4361]]}}, "values": {"volume_Å3_per_atom": 13.91, "density_g_per_cm3": 6.01, "formation_energy_eV_per_atom": -2.871, "band_gap_eV": 3.44, "least_direct_gap_eV": 3.72, "magnetic_order": "none"}, "measured": ["Measured at an unlisted temperature: a = 6.260 Å and c = 12.249 Å (Pistorius and Kruger, Journal of Inorganic and Nuclear Chemistry 38, 1471, 1976; COD 4031663). The relaxed volume is 0.4% larger. In the measured cell, the relaxed fractional coordinates put every atom within 0.20 Å of its measured place."], "notes_on_the_results": {"notes": ["Relaxed YInO₃: space group P6_3cm, 30 atoms in the primitive cell, 13.91 Å³ per atom, 6.01 g/cm³", "Neighbours: Y1 and Y2 have 7 O at 2.27 to 2.54 Å. In has 5 O at 2.08 to 2.13 Å [InO₅ trigonal bipyramid]. O1 and O2 have 3 In at 2.12 to 2.13 Å and 1 Y at 2.43 to 2.54 Å. O3 and O4 have 1 In at 2.08 to 2.10 Å and 3 Y at 2.27 to 2.39 Å. The shortest Y–In distance is 3.51 Å, In–In 3.62 Å and Y–Y 3.62 Å.", "DFT ends in this structure both from the starting structure and from a learned potential's guess. Those two relaxations were in r²SCAN, from whose result r²SCANh went on.", "Formation energy: −2.871 eV per atom, from hcp Y (space group P6_3/mmc, ferromagnetic in the lowest state that our search found in r²SCANh, unlike the real metal; the moments lower it by about 75 meV per atom), tetragonal In (space group I4/mmm) and O₂ molecules.", "Magnetism: no moments.", "r²SCAN had relaxed the crystal to 14.01 Å³ per atom.", "Band gap (r²SCANh): 3.44 eV, indirect, from a point near k = (0.38, 0, 0) to Γ. The least direct gap is 3.72 eV, at Γ. On this structure r²SCAN's gap is 2.68 eV, and its least direct gap is 2.92 eV. Here k is in the reciprocal axes of the conventional cell."]}, "run_times": {"this_calculation": ["r²SCAN single point, 5 runs (30 atoms): from 16 s (32 k-points, spin-polarised) to 53 s (108 k-points) on 4 vCPUs, summing to 2.4 min.", "r²SCAN relaxation, 2 runs (30 atoms, 32 k-points, 5 steps): 6 to 7 s each on 16 vCPUs (AMD EPYC).", "r²SCANh relaxation (30 atoms, 18 k-points, 4 steps): 74 s on 16 vCPUs (Intel Xeon).", "r²SCAN single point with band energies, 2 runs (30 atoms, 32 k-points): 13 s (bands at 13 k-points) and 81 s (bands at 40 k-points) on 4 vCPUs.", "r²SCANh single point with band energies (30 atoms, 32 k-points, bands at 1 k-point): 39 s on 16 vCPUs (AMD EPYC).", "Together these used 50 vCPU-minutes."]}}